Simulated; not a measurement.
{"formula": "Y3CrAl3Si2", "space_group": "P-62m", "property": "altermagnetism and spin splitting", "method": {"name": "r²SCAN", "program": "dft", "known_error": "Its classing of a given order agreed with a second analysis for all 137 antiferromagnets in our tests, so it is as sure as the calculated order and structure."}, "notes": ["These values belong to the calculated collinear order, which may well not be the real one, and another order would have others.", "The remaining notes are on the crystal's structure and ground state.", "r²SCAN puts the magnetic metals Cr, Fe and Co too low in energy beside many of their compounds, so one that has been made can seem unstable, most of all where that element is among its competing phases.", "r²SCAN can give a metal moments that are too large, or that the real one lacks, and can choose the wrong order."], "caution": "The crystal's structure or ground state is in some doubt; see the notes after the results.", "values": {"is_altermagnet": false, "largest_spin_moment_within_a_sphere_μB": 3.06}, "structure": {"cell": {"a": 6.905, "c": 4.273}, "sites": [["Y", "3f", 0.4174, 0, 0], ["Cr", "1a", 0, 0, 0], ["Al", "3g", 0.759, 0, 0.5], ["Si", "2d", "1/3", "2/3", 0.5]], "relaxed_in": "r²SCAN", "starting_structure": "a calculated one from the Alexandria database"}, "ground_state": {"method": "r²SCAN", "program": "dft", "energy_above_hull_meV_per_atom": 14, "magnetic_order": "antiferromagnetic", "kind_of_order_is_decided_in_this_method": false}, "notes_on_the_results": {"notes": ["In the calculated order, spins are parallel out to 4.27 Å, and opposed in 2/3 of the Cr–Cr pairs at 6.90 Å and in 2/3 at 8.12 Å. The real crystal's pattern can be another.", "It isn't an altermagnet, since a translation takes one spin's atoms to the other's, which makes the two spins' bands the same at every k-point. None of the orders that were searched is one.", "The remaining notes are on the crystal's structure and ground state.", "The magnetic order is undecided, since the lowest states are too close to rank with confidence."]}}